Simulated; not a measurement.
{"formula": "Ag3(PO4)2", "space_group": "P2_1/c", "property": "electric field gradients and quadrupole couplings", "method": {"name": "r²SCAN", "program": "dft", "known_error": "In our tests on 74 crystals, none a known magnet or with a U, 83 quadrupole couplings lay typically 10% from the measured ones, but small ones can be far off, and in four salts with nearly degenerate d orbitals Fe's Mössbauer splittings were mostly 1.6 to 3 times too large."}, "notes": ["The gradients are for atoms at rest. Vzz is the tensor's principal value of largest size. A coupling is the size of eQVzz/h, for the isotope's tabulated quadrupole moment Q (Stone, IAEA, INDC(NDS)-0833, 2021). A site's number counts its element's sites in the structure's order.", "The gradients are those of the magnetic state, whose order, uneven filling of the orbitals or slight distortion can give a site a gradient or an asymmetry that the structure's symmetry forbids. Where it makes a site's atoms differ, the largest is given. An NQR line leaves out the hyperfine field of that order, which would split it.", "The remaining notes are on the crystal's structure and ground state.", "r²SCAN can choose the wrong magnetic order, or give one to a crystal that really has none."], "caution": "Some of these results are doubtful; see the notes after them.", "values": {"sites": {"Ag1": {"Vzz_1e21_V_per_m2": -7.71, "asymmetry": 0.17}, "Ag2": {"Vzz_1e21_V_per_m2": -10.8, "asymmetry": 0.55}, "P": {"Vzz_1e21_V_per_m2": -3.11, "asymmetry": 0.11}, "O1": {"Vzz_1e21_V_per_m2": -8.27, "asymmetry": 0.92, "Vzz_axis": "at 81° to its shortest bond (to P)", "isotope": "17O", "quadrupole_coupling_size_MHz": 5.12, "highest_NQR_line_MHz": 1.37}, "O2": {"Vzz_1e21_V_per_m2": 7.04, "asymmetry": 0.68, "Vzz_axis": "towards a neighbouring P", "isotope": "17O", "quadrupole_coupling_size_MHz": 4.36, "highest_NQR_line_MHz": 1.22}, "O3": {"Vzz_1e21_V_per_m2": -11.6, "asymmetry": 0.1, "Vzz_axis": "at 89° to its shortest bond (to P)", "isotope": "17O", "quadrupole_coupling_size_MHz": 7.19, "highest_NQR_line_MHz": 2.15}, "O4": {"Vzz_1e21_V_per_m2": -11.4, "asymmetry": 0.27, "Vzz_axis": "at 89° to its shortest bond (to P)", "isotope": "17O", "quadrupole_coupling_size_MHz": 7.05, "highest_NQR_line_MHz": 2.09}}}, "structure": {"cell": {"a": 5.083, "b": 9.978, "c": 8.27, "beta": 125.44}, "sites": [["Ag", "2a", 0, 0, 0], ["Ag", "4e", 0.2066, 0.1259, 0.6553], ["P", "4e", 0.3386, 0.6773, 0.3435], ["O", "4e", 0.0954, 0.5831, 0.1691], ["O", "4e", 0.2257, 0.6798, 0.8095], ["O", "4e", 0.3249, 0.1725, 0.1241], ["O", "4e", 0.3813, 0.6154, 0.5307]], "relaxed_in": "r²SCAN", "starting_structure": "a guess, made by putting other elements into another crystal's structure, and relaxing or resizing it with learned potentials"}, "ground_state": {"method": "r²SCAN", "program": "dft", "energy_above_hull_meV_per_atom": 21, "magnetic_order": "antiferromagnetic"}, "notes_on_the_results": {"notes": ["By Löwdin's projections, O1's p orbital along the axis of Vzz holds 1.82 electrons, and the two across it 1.63 each on average; O3's p orbital along the axis of Vzz holds 1.85 electrons, and the two across it 1.60 each on average; O4's p orbital along the axis of Vzz holds 1.85 electrons, and the two across it 1.61 each on average. These counts move charge from anions to cations, so they compare only between sites with like neighbours, and to about 0.03 electron. In our tests such counts followed large changes of a gradient, but not always those of about 10%.", "Where the asymmetry is near 1, Vzz's sign and axis say little.", "The remaining notes are on the crystal's structure and ground state.", "Without a U, the gap in r²SCAN of a compound with moments on an open d shell can be several times too narrow."]}, "run_times": {"this_property": ["r²SCAN single point with electric field gradients (52 atoms, 144 k-points, spin-polarised): 2.5 min on 16 vCPUs (AMD EPYC).", "r²SCAN single point (52 atoms, 144 k-points, spin-polarised): 4.0 min on 16 vCPUs (AMD EPYC).", "Together these used 1.7 vCPU-hours."]}}